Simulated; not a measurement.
{"formula": "Ta2CrCo3", "space_group": "R-3m", "property": "orbital make-up of the electronic states", "method": {"name": "r²SCAN, with Löwdin's projections of the states", "program": "our DFT code", "known_error": "In our tests on 61 crystals, our DFT code and VASP agreed within 0.05 eV on a centre and 1 point on a share nine times in ten, but another choice of orbitals often changes a share by 10 to 60% of itself, and typically moves a centre by 0.1 eV, or by 0.3 for an early metal's d and 0.7 for a metal's p."}, "notes": ["Our DFT code projects the states on free atoms' orbitals, made orthogonal by Löwdin's method, and our own script averages over energy, so counts and shares are approximate.", "A shell's centre is the mean energy of the middle 80% of its filled states, over all its element's atoms, and its marks are the means around their 10% and 90% points. Its count includes its share of the bonds, so a formally empty shell has one too.", "Energies are from the Fermi level, and states are counted down to −12 eV, or −17 for Ta 5d and Cr 3d. A shell may have gaps between its marks, so its centre is a mean and needn't be a level. Weight in a distant band can pull a mark far out, and the centre too.", "Densities of states are of both spins, and are converged to about 5%, except beside narrow peaks and in dips. Those at the Fermi level are averaged over about 0.1 eV, so beside a steep edge they take in its tail.", "The rest of the states lies in shells that aren't named, such as most elements' outer s, or in no orbital, as between the atoms. Most metals' empty p shells aren't projected on, so their neighbours' counts and shares take in part of that weight.", "These states are calculated without spin–orbit coupling, which would split Ta 5d.", "The remaining notes are on the crystal's structure and ground state.", "r²SCAN puts the magnetic metals Cr, Fe and Co too low in energy beside many of their compounds, so one that has been made can seem unstable, most of all where that element is among its competing phases.", "r²SCAN can give a metal moments that are too large, or that the real one lacks, and can choose the wrong order."], "structure": {"cell": {"a": 4.814, "c": 11.769}, "sites": [["Ta", "6c", 0, 0, 0.3738], ["Cr", "3a", 0, 0, 0], ["Co", "9d", 0.5, 0, 0.5]], "relaxed_in": "r²SCAN", "starting_structure": "a calculated one from the Alexandria database"}, "values": {"filled_shells": {"Ta 5d": {"electrons_per_atom": 4.1, "centre_eV": -2.61, "lower_mark_eV": -5.0, "upper_mark_eV": -0.5}, "Cr 3d": {"electrons_per_atom": 5.2, "centre_eV": -2.1, "lower_mark_eV": -4.6, "upper_mark_eV": -0.5}, "Co 3d": {"electrons_per_atom": 7.7, "centre_eV": -2.69, "lower_mark_eV": -4.5, "upper_mark_eV": -0.8}}, "states_at_the_fermi_level_per_eV_per_atom": 0.82, "mean_states_per_eV_per_atom_in_ranges_from_the_fermi_level": {"−1.5 to 0 eV": 1.02, "−0.3 to 0 eV": 0.74, "0 to 0.3 eV": 1.36, "0 to 1.5 eV": 1.03}, "shares_at_the_fermi_level_percent": {"Co 3d": 48, "Ta 5d": 33, "Cr 3d": 11, "the rest": 7}, "states_at_the_fermi_level_per_eV_per_atom_of_its_element": {"Ta 5d": 0.83, "Cr 3d": 0.56, "Co 3d": 0.79}}, "ground_state": {"method": "r²SCAN", "program": "our DFT code", "energy_above_hull_meV_per_atom": 80, "magnetic_order": "ferromagnetic"}, "notes_on_the_results": {"notes": ["Within 1.5 eV of the Fermi level the density of states, per eV and atom and averaged over about 0.1 eV, is highest (1.50) at +0.20 eV. It stays above half of that from −0.03 to +0.68 eV. Within 1.5 eV of the Fermi level it is lowest (0.65) at −0.10 eV."]}, "run_times": {"this_property": ["Our DFT code, r²SCAN single point with density of states (6 atoms, 9×9×9 k-mesh, 17×17×17 k-mesh for the density of states, spin-polarised): 31 s on 16 vCPUs (AMD EPYC)."]}}